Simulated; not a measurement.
{"formula": "Hf2N2S", "space_group": "P6_3/mmc", "property": "elastic stiffness", "method": {"name": "r²SCAN, from the stresses under strains of about 1% with the atoms relaxed, at 0 K", "program": "dft", "known_error": "In our tests of r²SCAN on semiconductors and insulators without moments, the bulk modulus was typically 6% from the measured one (167 crystals), and the shear modulus 4%, mostly too high (57)."}, "notes": ["The constants are the independent ones, in Voigt's notation, with x along a and y in the plane of a and b.", "The first three moduli are a polycrystal's, as Hill's means of Reuss's and Voigt's bounds, and they give the sound speeds and the Debye temperature. The hydrostatic bulk modulus is a single crystal's, in the limit of zero pressure. The minimum conductivity is Cahill's estimate of what vibrations alone would carry in the same solid fully disordered, at high temperature, and isn't the crystal's.", "An elastically stable crystal can still have unstable vibrations.", "The values leave out spin–orbit coupling.", "The remaining notes are on the crystal's structure and ground state.", "The gap in r²SCAN is typically 20 to 30% too narrow, by our tests."], "structure": {"cell": {"a": 3.581, "c": 12.791}, "sites": [["Hf", "4f", "1/3", "2/3", 0.1021], ["N", "4f", "1/3", "2/3", 0.5678], ["S", "2b", 0, 0, 0.25]], "relaxed_in": "r²SCAN", "starting_structure": "a calculated one from the Open Quantum Materials Database"}, "values": {"bulk_modulus_GPa": 180, "shear_modulus_GPa": 78.6, "young_modulus_GPa": 206, "poisson_ratio": 0.31, "elastically_stable": true, "elastic_constants_GPa": {"C11": 299, "C12": 165, "C13": 103, "C33": 287, "C44": 80.5}, "density_g_per_cm3": 9.75, "hydrostatic_bulk_modulus_GPa": 179, "bulk_modulus_bounds_GPa": [179, 181], "shear_modulus_bounds_GPa": [77.5, 79.7], "universal_anisotropy_index": 0.15, "bulk_over_shear_modulus": 2.29, "young_moduli_along_x_y_z_GPa": [199, 199, 241], "linear_compressibilities_along_x_y_z_per_TPa": [1.64, 1.64, 2.3], "longitudinal_sound_speed_km_per_s": 5.4, "transverse_sound_speed_km_per_s": 2.84, "mean_sound_speed_km_per_s": 3.18, "debye_temperature_K": 390, "minimum_lattice_thermal_conductivity_W_per_m_K": 1.1}, "ground_state": {"method": "r²SCAN", "program": "dft", "energy_above_hull_meV_per_atom": 0, "magnetic_order": "none"}, "run_times": {"this_property": ["r²SCAN relaxation in a fixed cell for the elastic constants, 2 runs (10 atoms, 192 k-points, 4 steps): 18 s each on 4 vCPUs (AMD EPYC).", "r²SCAN relaxation in a fixed cell for the elastic constants, 2 runs (10 atoms, 192 k-points, 4 steps): 8 to 10 s each on 16 vCPUs (AMD EPYC).", "Together these used 7.2 vCPU-minutes."]}}